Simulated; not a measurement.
{"formula": "Hf4AlSnC2", "space_group": "P-6m2", "property": "electron–phonon coupling and superconductivity", "method": {"name": "Harmonic phonons and their coupling to the electrons by linear response in r²SCAN, without spin–orbit coupling, and then the isotropic Eliashberg equations, with an assumed μ* of 0.13, the conventional value (arXiv:cond-mat/9604124), which we take at the phonons' root mean square energy", "program": "dft", "known_error": "In our tests on 39 superconductors it gave 0.3 to 5.5 times the measured transition temperature, and typically 1.3 times, on 20 its λ was typically 1.5 times the value inferred from experiment, and a few metals that hardly superconduct, or don't, got transitions of up to 12 K."}, "notes": ["The mesh of phonons stands for a supercell 13 Å wide. The electrons' smearing of 0.4 eV, with which the phonons were calculated, can hide a weak charge-density wave. For the sums over the Fermi surface, the phonons and their coupling were interpolated onto a much denser mesh.", "With an eighth of the points on the mesh for the Fermi surface, λ comes out within 1%. The full mesh's density of states is within 3% of the converged one. The phonons' own mesh wasn't refined. At q = (0, 0, 0.5) and q = (0.5, 0, 0.5) in the reciprocal axes of the cell that is given, where a distortion would double the primitive cell, the phonons are merely interpolated, so an instability there could be missed.", "A transition temperature of zero means that none was found down to 0.1 K."], "caution": "Some of these results are doubtful; see the notes after them.", "structure": {"cell": {"a": 3.299, "c": 14.359}, "sites": [["Hf", "2g", 0, 0, 0.3329], ["Hf", "2h", "1/3", "2/3", 0.1608], ["Al", "1a", 0, 0, 0], ["Sn", "1d", "1/3", "2/3", 0.5], ["C", "2i", "2/3", "1/3", 0.2478]], "relaxed_in": "r²SCAN", "starting_structure": "a calculated one from the Open Quantum Materials Database"}, "values": {"electron_phonon_coupling_lambda": 0.28, "lambda_by_the_element_that_moves": {"Hf": 0.15, "Al": 0.04, "Sn": 0.05, "C": 0.03}, "three_lowest_branches_share_of_lambda_percent": 24, "most_strongly_coupled_share_of_the_zone_that_gives_half_of_lambda_percent": 41, "superconducting_temperature_K": 0.0, "superconducting_temperature_at_other_mu_star_K": {"0.10": 0, "0.16": 0}, "superconducting_temperature_anisotropic_K": 0.0, "sommerfeld_coefficient_with_phonon_enhancement_mJ_per_K2_per_mol_of_formula_units": 6.6, "states_of_both_spins_at_fermi_level_per_eV_per_atom": 0.27, "plasma_energy_eV": 4.3, "root_mean_square_fermi_speed_1e6_m_per_s": 0.65, "coupling_weighted_logarithmic_mean_phonon_energy_meV": 20, "coupling_weighted_root_mean_square_phonon_energy_meV": 30, "lambda_times_mean_square_phonon_energy_meV2": 240, "phonon_energy_below_which_half_of_lambda_lies_meV": 18, "highest_phonon_energy_meV": 78}, "ground_state": {"method": "r²SCAN", "program": "dft", "energy_above_hull_meV_per_atom": 25, "magnetic_order": "none"}, "notes_on_the_results": {"notes": ["The density of states is averaged over much less than 0.1 eV, and a mean over that range differs from it."]}, "run_times": {"this_property": ["r²SCAN single point, 2 runs (8 atoms): 8 s (98 k-points) and 32 s (900 k-points) on 4 vCPUs (Intel Xeon).", "r²SCAN relaxation (8 atoms, 363 k-points, 3 steps): 21 s on 4 vCPUs (Intel Xeon).", "r²SCAN DFPT electron–phonon coupling with its ground state, Boltzmann resistivity and Eliashberg equations (8 atoms, 432 k-points, 16-point q-mesh, 8,192-point fine k- and q-mesh): 19 min on 60 vCPUs (Intel Xeon).", "Together these used 19 vCPU-hours."]}}